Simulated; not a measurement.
{"formula": "NaEuP2O7", "space_group": "P2_1/c", "property": "electric field gradients and quadrupole couplings", "method": {"name": "r²SCAN", "program": "dft", "known_error": "In our tests on 74 crystals, none a known magnet or with a U, 83 quadrupole couplings lay typically 10% from the measured ones, but small ones can be far off, and in four salts with nearly degenerate d orbitals Fe's Mössbauer splittings were mostly 1.6 to 3 times too large."}, "notes": ["The gradients are for atoms at rest. Vzz is the tensor's principal value of largest size. A coupling is the size of eQVzz/h, for the isotope's tabulated quadrupole moment Q (Stone, IAEA, INDC(NDS)-0833, 2021). A site's number counts its element's sites in the structure's order.", "Spin–orbit coupling is left out, which can move the gradients at and beside Eu. In our tests it moved some heavy elements' by next to nothing, and Bi's in Bi₂Se₃ by over half.", "The gradients are those of the magnetic state, whose order, uneven filling of the orbitals or slight distortion can give a site a gradient or an asymmetry that the structure's symmetry forbids. Where it makes a site's atoms differ, the largest is given. An NQR line leaves out the hyperfine field of that order, which would split it.", "The remaining notes are on the crystal's structure and ground state.", "r²SCAN puts Eu's filled 4f levels too high, which narrows the gap of a compound of divalent Eu or closes it, and its volume can be 5% too small. It also binds trivalent Eu too weakly, by about 0.6 eV for each Eu atom beyond its usual error, in our test against measurement.", "Beside the open 4f shell of trivalent Ce, Eu or Yb, the gap in r²SCAN usually opens at the 4f levels, and was 4 to 8 times too narrow in our tests on five oxides.", "r²SCAN can choose the wrong magnetic order, or give one to a crystal that really has none."], "caution": "Some of these results are doubtful; see the notes after them.", "structure": {"cell": {"a": 5.264, "b": 8.414, "c": 13.439, "beta": 111.34}, "sites": [["Na", "4e", 0.1399, 0.1124, 0.4228], ["Eu", "4e", 0.4594, 0.1961, 0.7324], ["P", "4e", 0.0809, 0.5022, 0.3186], ["P", "4e", 0.2302, 0.7434, 0.9686], ["O", "4e", 0.0425, 0.16, 0.5867], ["O", "4e", 0.1328, 0.1741, 0.8244], ["O", "4e", 0.1889, 0.5705, 0.4378], ["O", "4e", 0.2236, 0.0409, 0.2309], ["O", "4e", 0.2546, 0.575, 0.2606], ["O", "4e", 0.3094, 0.7381, 0.0881], ["O", "4e", 0.4459, 0.6782, 0.929]], "relaxed_in": "r²SCAN", "starting_structure": "a calculated one from the Materials Project"}, "values": {"sites": {"Na": {"Vzz_1e21_V_per_m2": 0.93, "asymmetry": 0.63, "Vzz_axis": "at 88° to its shortest bond (to O)", "isotope": "23Na", "quadrupole_coupling_size_MHz": 2.33, "highest_NQR_line_MHz": 1.24}, "Eu": {"Vzz_1e21_V_per_m2": null}, "P1": {"Vzz_1e21_V_per_m2": 4.63, "asymmetry": 0.26}, "P2": {"Vzz_1e21_V_per_m2": 5.53, "asymmetry": 0.25}, "O1": {"Vzz_1e21_V_per_m2": 8.28, "asymmetry": 0.38, "isotope": "17O", "quadrupole_coupling_size_MHz": 5.13, "highest_NQR_line_MHz": 1.5}, "O2": {"Vzz_1e21_V_per_m2": 7.02, "asymmetry": 0.24, "isotope": "17O", "quadrupole_coupling_size_MHz": 4.34, "highest_NQR_line_MHz": 1.29}, "O3": {"Vzz_1e21_V_per_m2": 12.3, "asymmetry": 0.66, "isotope": "17O", "quadrupole_coupling_size_MHz": 7.59, "highest_NQR_line_MHz": 2.13}, "O4": {"Vzz_1e21_V_per_m2": 7.88, "asymmetry": 0.38, "isotope": "17O", "quadrupole_coupling_size_MHz": 4.88, "highest_NQR_line_MHz": 1.42}, "O5": {"Vzz_1e21_V_per_m2": 7.85, "asymmetry": 0.34, "isotope": "17O", "quadrupole_coupling_size_MHz": 4.86, "highest_NQR_line_MHz": 1.43}, "O6": {"Vzz_1e21_V_per_m2": 8.59, "asymmetry": 0.2, "isotope": "17O", "quadrupole_coupling_size_MHz": 5.32, "highest_NQR_line_MHz": 1.58}, "O7": {"Vzz_1e21_V_per_m2": 8.04, "asymmetry": 0.3, "isotope": "17O", "quadrupole_coupling_size_MHz": 4.98, "highest_NQR_line_MHz": 1.47}}}, "ground_state": {"method": "r²SCAN", "program": "dft", "energy_above_hull_meV_per_atom": 0, "magnetic_order": "antiferromagnetic", "kind_of_order_is_decided_in_this_method": false}, "notes_on_the_results": {"notes": ["In 10²¹ V/m², Vzz comes out as −11.9 (asymmetry 0.89) at Eu. That isn't given as a value, since the f shell isn't half full, and this calculation can't be relied on for which of its orbitals are filled.", "Where the asymmetry is near 1, Vzz's sign and axis say little.", "The remaining notes are on the crystal's structure and ground state.", "Its Eu has a moment of about 6 μB, which marks it as trivalent, or nearly so. The real trivalent ion has no moment in its ground state, since its orbital moment, which is left out here, cancels its spin. r²SCAN also puts its one empty majority-spin 4f level at or just above the Fermi level, which closes any real gap or makes it far too narrow.", "The magnetic order is undecided, since the lowest states are too close to rank with confidence."]}, "run_times": {"this_property": ["r²SCAN single point with electric field gradients (44 atoms, 72 k-points, spin-polarised): 3.8 min on 16 vCPUs (AMD EPYC)."]}}